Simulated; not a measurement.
{"formula": "SrCuAlTe3", "space_group": "P2_1/m", "property": "relaxed structure and formation energy", "method": {"name": "r²SCAN+rVV10", "program": "dft"}, "notes": ["A learned potential took the relaxation's first steps, and DFT finished it. No distortion of lower symmetry was looked for, except any that an order of spins or orbitals brings, so the crystal may be unstable against one.", "The values with spin–orbit coupling rest on a further run, with no atom moved. All the others leave it out.", "The hull is built from a list of measured and predicted phases of these elements, in the same method. Most of those were relaxed by a learned potential and then loosely by DFT, which in a few left the potential's cell as it was.", "In our tests the cohesive energies of 22 transition metals missed by 0.4 eV per atom on average, and a compound carries its elements' errors in proportion.", "A label such as Te1 counts that element's sites, in the structure's order.", "Our list of phases has no other structure of this formula, so none was compared.", "r²SCAN+rVV10 puts Cu's and Ag's filled d levels too high, so such a compound's gap is typically 0.6 to 1.1 eV too narrow, and can close."], "caution": "Some of these results are doubtful; see the notes after them.", "values": {"formation_energy_eV_per_atom": -0.852, "energy_above_hull_meV_per_atom": 93, "cohesive_energy_eV_per_atom": 3.74, "band_gap_eV": 0.44, "gap_is_direct": false, "least_direct_gap_eV": 0.53, "density_g_per_cm3": 5.67, "volume_Å3_per_atom": 27.36, "magnetic_order": "none", "formation_energy_with_spin_orbit_eV_per_atom": -0.844, "band_gap_with_spin_orbit_eV": 0.4, "least_direct_gap_with_spin_orbit_eV": 0.51, "dimensions_of_bonding": 3, "is_polar": false, "nearest_neighbours_Å": {"Cu–Cu": 2.55, "Cu–Te": 2.61, "Al–Te": 2.73, "Sr–Te": 3.34}, "neighbours": {"Sr": "7 Te (4 at 3.34, 2 at 3.38 and 1 at 3.50 Å) and 1 Cu at 3.35 Å", "Cu": "2 Cu at 2.55 Å and 4 Te (1 at 2.61 and 3 at 2.68 Å) [CuTe₄, with angles of 97, 103, 109 and 122°]", "Al": "6 Te at 2.73 to 2.86 Å [AlTe₆ octahedron, angles 85 to 95°]", "Te1": "1 Cu at 2.68 Å, 2 Al at 2.84 Å and 3 Sr (2 at 3.34 and 1 at 3.50 Å)", "Te2": "3 Al (1 at 2.73 and 2 at 2.86 Å) and 2 Sr at 3.38 Å", "Te3": "3 Cu (1 at 2.61 and 2 at 2.68 Å), 1 Al at 2.76 Å and 2 Sr at 3.34 Å"}, "shortest_distances_of_other_pairs_Å": {"Cu–Al": 3.72}, "lowest_mixture_of_other_formulas": [{"formula": "CuAlTe2", "space_group": "I-42d", "share_of_atoms": 0.667, "formation_energy_eV_per_atom": -0.398, "structure_is_from": "the Materials Project"}, {"formula": "SrTe", "space_group": "Fm-3m", "share_of_atoms": 0.333, "formation_energy_eV_per_atom": -2.04, "structure_is_from": "the Materials Project"}], "energy_above_that_mixture_meV_per_atom": 93}, "structure": {"cell": {"a": 8.704, "b": 4.194, "c": 9.283, "beta": 104.35}, "sites": [["Sr", "2e", 0.1834, 0.25, 0.2542], ["Cu", "2e", 0.061, 0.25, 0.5691], ["Al", "2e", 0.6647, 0.25, 0.1498], ["Te", "2e", 0.1201, 0.25, 0.8664], ["Te", "2e", 0.5583, 0.25, 0.8473], ["Te", "2e", 0.7553, 0.25, 0.4566]], "relaxed_in": "r²SCAN+rVV10", "before_relaxation": {"source": "a calculated one from the Open Quantum Materials Database", "space_group": "P2_1/m", "cell": {"a": 8.716, "b": 4.23, "c": 9.358, "beta": 104.13}, "sites": [["Sr", "2e", 0.1847, 0.25, 0.258], ["Cu", "2e", 0.0614, 0.25, 0.572], ["Al", "2e", 0.666, 0.25, 0.1482], ["Te", "2e", 0.119, 0.25, 0.8684], ["Te", "2e", 0.5583, 0.25, 0.8482], ["Te", "2e", 0.7534, 0.25, 0.4546]]}}, "notes_on_the_results": {"notes": ["With a gap as narrow as this crystal's, r²SCAN+rVV10 can put the wrong valley lowest, as it does in Ge.", "Through its 7 Te, Sr shares faces with 2 Sr, edges with 2 Sr, 3 Cu and 4 Al, and corners with 3 Cu and 6 Al. Through its 4 Te, Cu shares edges with 3 Sr, 2 Cu and 2 Al, and corners with 3 Sr, 2 Cu (Cu–Te–Cu 103°) and 1 Al. Through its 6 Te, Al shares edges with 4 Sr, 2 Cu and 4 Al, and corners with 6 Sr and 1 Cu.", "The formation energy is relative to fcc Sr (ferromagnetic in r²SCAN+rVV10, unlike the real metal; the moments lower that metal by about 8 meV per Sr atom), fcc Cu, fcc Al and trigonal Te.", "No moments survive from a start with parallel spins.", "The band gap is indirect, from Γ to the zone-boundary point k = (0, 0, 0.5). The least direct gap lies at the zone-boundary point k = (0, 0, 0.5). Here k is in the reciprocal axes of the conventional cell."], "on_the_method": {"known_error": "On compounds with a large volume per atom in our tests, it missed measured formation enthalpies by 0.06 eV per atom and volumes by 1.7% on average. Its competing phases and elements may have used any of our builds. Put on one zero, their energies agreed within 0.13 meV per atom in nine of ten, but about one magnetic run in fifty ended in another state."}}, "run_times": {"relaxation_and_ground_state": ["The learned potential PET-MAD, first guess at the structure, which DFT may not use (12 atoms): 15 s on 4 vCPUs (AMD EPYC).", "r²SCAN+rVV10 single point, 2 runs (12 atoms): 14 s (36 k-points) and 19 s (30 k-points, spin-polarised) on 4 vCPUs (AMD EPYC).", "r²SCAN+rVV10 single point, 2 runs (12 atoms): 10 s (120 k-points) and 11 s (144 k-points) on 16 vCPUs (AMD EPYC).", "r²SCAN+rVV10 relaxation (12 atoms, 60 k-points, 6 steps): 13 s on 16 vCPUs (AMD EPYC).", "r²SCAN+rVV10 single point with band energies, 2 runs (12 atoms, 72 k-points): 10 s (bands at 34 k-points) and 13 s (bands at 141 k-points) on 16 vCPUs (AMD EPYC).", "r²SCAN+rVV10+SOC single point with band energies (12 atoms, 36 k-points, bands at 11 k-points): 16 s on 16 vCPUs (AMD EPYC).", "Together these used 23 vCPU-minutes."]}}